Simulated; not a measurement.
{"formula": "CoTaTe2", "space_group": "P2_1/c", "property": "relaxed structure and formation energy", "method": {"name": "r²SCAN+rVV10", "program": "dft", "known_error": "On layered crystals in our tests, it missed measured formation enthalpies by 0.08 eV per atom and volumes by 1.9% on average. Its competing phases and elements may have used any of our builds. Put on one zero, their energies agreed within 0.13 meV per atom in nine of ten, but about one magnetic run in fifty ended in another state."}, "notes": ["The values with spin–orbit coupling rest on a further run, with no atom moved and the spins started along c. All the others leave it out.", "The hull is built from a list of measured and predicted phases of these elements, in the same method. Most of those were relaxed by a learned potential and then loosely by DFT, which in a few left the potential's cell as it was.", "In our tests the cohesive energies of 22 transition metals missed by 0.4 eV per atom on average, and a compound carries its elements' errors in proportion.", "A label such as Te1 counts that element's sites, in the structure's order.", "The formation energy is relative to ferromagnetic fcc Co (lower in r²SCAN+rVV10 than its usual form), bcc Ta and trigonal Te.", "A real form can lie above another if it is made at high pressure or temperature. DFT can also misrank two forms, as r²SCAN puts rutile above anatase, and hcp Co above bcc.", "r²SCAN+rVV10 can give a metal moments that are too large, or that the real one lacks, and can choose the wrong order."], "caution": "Some of these results are doubtful; see the notes after them.", "values": {"formation_energy_eV_per_atom": -0.305, "energy_above_hull_meV_per_atom": 83, "cohesive_energy_eV_per_atom": 4.89, "band_gap_eV": 0.0, "states_at_fermi_level_per_eV_per_atom": 0.21, "unenhanced_sommerfeld_coefficient_mJ_per_K2_per_mol_of_atoms": 0.49, "density_g_per_cm3": 9.0, "volume_Å3_per_atom": 22.84, "magnetic_order": "antiferromagnetic", "kind_of_order_is_decided_in_this_method": true, "net_moment_μB_per_formula_unit": 0.0, "formation_energy_with_spin_orbit_eV_per_atom": -0.3, "band_gap_with_spin_orbit_eV": 0.0, "states_at_fermi_level_with_spin_orbit_per_eV_per_atom": 0.21, "dimensions_of_bonding": 2, "is_polar": false, "nearest_neighbours_Å": {"Co–Co": 2.46, "Co–Te": 2.55, "Co–Ta": 2.61}, "neighbours": {"Co": "1 Co at 2.46 Å, 4 Te (1 at 2.55, 2 at 2.57 and 1 at 2.67 Å) and 4 Ta at 2.61 to 2.93 Å", "Ta": "4 Co at 2.61 to 2.93 Å, 5 Te at 2.80 to 2.93 Å and 3 Ta (1 at 3.06 and 2 at 3.27 Å) [1 more Te at 3.66 Å]", "Te1": "2 Co at 2.57 and 2.67 Å and 3 Ta (1 at 2.80, 1 at 2.84 and 1 at 2.93 Å)", "Te2": "2 Co at 2.55 and 2.57 Å and 2 Ta at 2.82 and 2.87 Å"}, "lowest_mixture_of_other_formulas": [{"formula": "Co2TaTe2", "space_group": "Pnma", "share_of_atoms": 0.625, "formation_energy_eV_per_atom": -0.258, "structure_is_from": "the Materials Project"}, {"formula": "TaTe2", "space_group": "C2/m", "share_of_atoms": 0.375, "formation_energy_eV_per_atom": -0.428, "structure_is_from": "the Materials Project"}], "energy_above_that_mixture_meV_per_atom": 17}, "measured": ["Measured at 298 K: a = 8.152 Å, b = 6.265 Å, c = 7.794 Å and β = 116.79° (Li et al., Inorganic Chemistry, 1993; COD 4345766). The relaxed volume is 2.8% larger. In the measured cell, the relaxed fractional coordinates put every atom within 0.10 Å of its measured place. One Ta atom's nearest Ta in the measured crystal lies at 3.19 Å, and in the relaxed one those two lie 3.06 Å apart. Either the calculation or the measurement may be at fault, since published coordinates are often much less sure than the cell.", "Measured: volume 22.21 Å³/atom (298 K, diffraction)."], "structure": {"cell": {"a": 8.257, "b": 6.297, "c": 7.77, "beta": 115.24}, "sites": [["Co", "4e", 0.1028, 0.1518, 0.0594], ["Ta", "4e", 0.0154, 0.525, 0.8114], ["Te", "4e", 0.2276, 0.7442, 0.6453], ["Te", "4e", 0.3103, 0.25, 0.9055]], "relaxed_in": "r²SCAN+rVV10", "before_relaxation": {"source": "a measured one from the Crystallography Open Database", "space_group": "P2_1/c", "cell": {"a": 8.152, "b": 6.265, "c": 7.794, "beta": 116.79}, "sites": [["Co", "4e", 0.1015, 0.1526, 0.0558], ["Ta", "4e", 0.0096, 0.5154, 0.8006], ["Te", "4e", 0.2276, 0.7431, 0.6378], ["Te", "4e", 0.3196, 0.2499, 0.909]]}}, "notes_on_the_results": {"notes": ["DFT reaches this structure both by itself and after a learned potential has taken the relaxation's first steps. No distortion of lower symmetry was looked for, except any that an order of spins or orbitals brings, so the crystal may be unstable against one.", "The states at the Fermi level are averaged over about 0.1 eV. Its bands overlap so little that this average may be what gives it most of them, so they and the Sommerfeld coefficient are only rough.", "Through its 4 Te, Co shares edges with 1 Co and 4 Ta, and corners with 2 Co (Co–Te–Co 105°) and 2 Ta. Through its 5 Te, Ta shares edges with 4 Co and 3 Ta, and corners with 2 Co and 2 Ta (Ta–Te–Ta 113°).", "The strongest bonds, judged by their lengths, form layers, and the shortest contact between those is Te–Te at 3.92 Å.", "The crystal lies 83 meV per atom above another structure of this formula, one from Alexandria in space group P3m1. That structure has a formation energy of −0.388 eV per atom and 23.7 Å³ per atom, and is listed with 4 atoms in its primitive cell. On its own mesh of k-points, that structure's gap is 0.6 eV in r²SCAN+rVV10 (a full calculation, which looks between those k-points, may find it up to 1 eV narrower, or closed).", "Against the structure on which the magnetic orders were first compared, the lowest one's relaxation strains the crystal by up to 1.5% and shifts atoms by up to 0.06 Å.", "It has no gap, as the valence and conduction bands overlap, by at least 0.11 eV.", "With spin–orbit coupling it has no gap, as the valence and conduction bands overlap by at least 0.07 eV. Without it there is none, as they overlap by at least 0.11 eV. The two overlaps come from different k-points, so a change in them needn't all be the coupling's."]}, "run_times": {"relaxation_and_ground_state": ["r²SCAN+rVV10 single point, 2 runs (16 atoms, 30 k-points, spin-polarised): 22 to 27 s each on 4 vCPUs (AMD EPYC 9R45).", "r²SCAN+rVV10 single point, 25 runs (light settings): from 12 s (16 atoms, 150 k-points) to 3.0 min (64 atoms, 48 k-points, spin-polarised) on 16 vCPUs (AMD EPYC), summing to 18 min.", "r²SCAN+rVV10 relaxation, 13 runs (spin-polarised): from 43 s (16 atoms, 240 k-points, 3 steps) to 6.5 min (32 atoms, 128 k-points, 5 steps) on 16 vCPUs, summing to 29 min.", "r²SCAN+rVV10 relaxation (16 atoms, 48 k-points, spin-polarised, 6 steps): 2.3 min on 4 vCPUs (Intel Xeon Platinum 8488C).", "r²SCAN+rVV10 relaxation (16 atoms, 120 k-points, 11 steps): 6 s on one H100 GPU.", "r²SCAN+rVV10 single point, 2 runs (spin-polarised, light settings): 58 s (32 atoms, 80 k-points) and 85 s (16 atoms, 150 k-points) on 16 vCPUs (AMD EPYC).", "r²SCAN+rVV10 relaxation, with its SCF unconverged (16 atoms, 120 k-points, spin-polarised, 1 step): 20 min on 16 vCPUs (AMD EPYC).", "r²SCAN+rVV10 relaxation (16 atoms, 120 k-points, spin-polarised, 21 steps): 1.9 h on 32 vCPUs (AMD EPYC).", "r²SCAN+rVV10 single point with band energies, 2 runs (16 atoms, 256 k-points, spin-polarised): 86 s (bands at 20 k-points) and 3.1 min (bands at 216 k-points) on 16 vCPUs (AMD EPYC).", "r²SCAN+rVV10 single point with density of states (16 atoms, 75 k-points, 600-point k-mesh for the density of states, spin-polarised): 86 s on 16 vCPUs (AMD EPYC).", "r²SCAN+rVV10+SOC single point with density of states (16 atoms, 75 k-points, 600-point k-mesh for the density of states): 21 min on 16 vCPUs (AMD EPYC).", "r²SCAN+rVV10+SOC single point with band energies (16 atoms, 75 k-points, bands at 15 k-points): 7.0 min on 16 vCPUs (AMD EPYC).", "Together these used 87 vCPU-hours and 6 s of an H100."]}}